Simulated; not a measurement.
{"formula": "VCo5Ga4", "space_group": "P4/mmm", "property": "relaxed structure and formation energy", "method": {"name": "r²SCAN", "program": "dft", "known_error": "On magnetic metals in our tests, it missed measured formation enthalpies by 0.08 eV per atom and volumes by 2% on average. Its competing phases and elements may have used any of our builds. Put on one zero, their energies agreed within 0.13 meV per atom in nine of ten, but about one magnetic run in fifty ended in another state."}, "notes": ["A learned potential took the relaxation's first steps, and DFT finished it. No distortion of lower symmetry was looked for, except any that an order of spins or orbitals brings, so the crystal may be unstable against one.", "The hull is built from a list of measured and predicted phases of these elements, in the same method. Most of those were relaxed by a learned potential and then loosely by DFT, which in a few left the potential's cell as it was.", "In our tests the cohesive energies of 22 transition metals missed by 0.4 eV per atom on average, and a compound carries its elements' errors in proportion.", "The states at the Fermi level are averaged over about 0.1 eV.", "A label such as Co1 counts that element's sites, in the structure's order.", "The formation energy is relative to bcc V, ferromagnetic fcc Co (lower in r²SCAN than its usual form) and α-Ga.", "Our list of phases has no other structure of this formula, so none was compared.", "r²SCAN puts the magnetic metals Cr, Fe and Co too low in energy beside many of their compounds, so one that has been made can seem unstable, most of all where that element is among its competing phases. In our tests, the formation energies of CoSb, Co₂P, Zr₂Co, HfCo₂, FeGe, FeSi and Cr₃Si lay about 0.1 to 0.2 eV per atom above measured ones, but those of Pt's alloys with Cr or Fe (CrPt₃, FePt, FePt₃ and Fe₃Pt) lay about as far below.", "r²SCAN can give a metal moments that are too large, or that the real one lacks, and can choose the wrong order."], "caution": "Some of these results are doubtful; see the notes after them.", "structure": {"cell": {"a": 2.858, "c": 14.416}, "sites": [["V", "1a", 0, 0, 0], ["Co", "1d", 0.5, 0.5, 0.5], ["Co", "2h", 0.5, 0.5, 0.0974], ["Co", "2h", 0.5, 0.5, 0.301], ["Ga", "2g", 0, 0, 0.2009], ["Ga", "2g", 0, 0, 0.4004]], "relaxed_in": "r²SCAN", "before_relaxation": {"source": "a calculated one from the Alexandria database", "space_group": "P4/mmm", "cell": {"a": 2.869, "c": 14.579}, "sites": [["V", "1a", 0, 0, 0], ["Co", "1d", 0.5, 0.5, 0.5], ["Co", "2h", 0.5, 0.5, 0.0977], ["Co", "2h", 0.5, 0.5, 0.3009], ["Ga", "2g", 0, 0, 0.1997], ["Ga", "2g", 0, 0, 0.3998]]}}, "values": {"formation_energy_eV_per_atom": -0.198, "energy_above_hull_meV_per_atom": 43, "cohesive_energy_eV_per_atom": 4.16, "band_gap_eV": 0.0, "states_at_fermi_level_per_eV_per_atom": 0.46, "unenhanced_sommerfeld_coefficient_mJ_per_K2_per_mol_of_atoms": 1.08, "density_g_per_cm3": 8.81, "volume_Å3_per_atom": 11.78, "magnetic_order": "antiferromagnetic", "kind_of_order_is_decided_in_this_method": true, "net_moment_μB_per_formula_unit": 0.0, "dimensions_of_bonding": 3, "is_polar": false, "nearest_neighbours_Å": {"V–Co": 2.46, "Co–Ga": 2.48}, "neighbours": {"V": "8 Co at 2.46 Å, 4 V at 2.86 Å and 2 Ga at 2.90 Å", "Co1": "8 Ga at 2.48 Å and 6 Co (4 at 2.86 and 2 at 2.87 Å)", "Co2": "4 V at 2.46 Å, 4 Ga at 2.51 Å and 6 Co (1 at 2.81, 4 at 2.86 and 1 at 2.93 Å)", "Co3": "8 Ga at 2.48 Å and 6 Co (4 at 2.86, 1 at 2.87 and 1 at 2.93 Å)", "Ga1": "8 Co (4 at 2.48 and 4 at 2.51 Å), 5 Ga (4 at 2.86 and 1 at 2.88 Å) and 1 V at 2.90 Å", "Ga2": "8 Co at 2.48 Å and 6 Ga (4 at 2.86, 1 at 2.87 and 1 at 2.88 Å)"}, "lowest_mixture_of_other_formulas": [{"formula": "CoGa", "space_group": "Pm-3m", "share_of_atoms": 0.6, "formation_energy_eV_per_atom": -0.189, "structure_is_from": "the Materials Project"}, {"formula": "Co2VGa", "space_group": "Fm-3m", "share_of_atoms": 0.4, "formation_energy_eV_per_atom": -0.318, "structure_is_from": "the Materials Project"}], "energy_above_that_mixture_meV_per_atom": 43}, "notes_on_the_results": {"notes": ["The relaxed crystal is itself among the listed phases, one from Alexandria.", "In its magnetic order, a distortion strains the crystal by up to 1.4%, which is averaged out in the structure that is given."]}, "run_times": {"relaxation_and_ground_state": ["The learned potential PET-OMat, first guess at the structure, which DFT may not use (10 atoms): 10 s on 4 vCPUs (AMD EPYC).", "r²SCAN single point, 2 runs (10 atoms, 72 k-points, spin-polarised): 2.7 to 3.2 min each on 4 vCPUs (AMD EPYC).", "r²SCAN single point, 7 runs (20 atoms, spin-polarised, light settings): from 18 s to 4.5 min (both of those: 196 k-points) on 16 vCPUs (AMD EPYC), summing to 16 min.", "r²SCAN relaxation, 10 runs (spin-polarised): from 12 s (10 atoms, 324 k-points, 5 steps) to 51 s (20 atoms, 160 k-points, 7 steps) on 16 vCPUs (AMD EPYC), summing to 4.9 min.", "r²SCAN single point, 15 runs (10 atoms): from 10 s (392 k-points, light settings) to 78 s (392 k-points, spin-polarised, light settings) on 4 vCPUs (AMD EPYC), summing to 9.5 min.", "r²SCAN single point, 18 runs (spin-polarised): from 17 s (10 atoms, 864 k-points) to 68 s (20 atoms, 392 k-points) on 16 vCPUs (AMD EPYC), summing to 8.6 min.", "r²SCAN single point with band energies (20 atoms, 392 k-points, bands at 184 k-points, spin-polarised): 73 s on 16 vCPUs (AMD EPYC).", "Together these used 9.1 vCPU-hours."]}}